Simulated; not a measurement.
{"material": "Fddd TiSi₂(001) on P6₃/mmc Nb₂GaC(0001)", "family": "joints between two conductors", "design": {"substrate": "Nb2GaC", "film": "TiSi2", "fit": 1}, "method": "One abrupt interface between two stoichiometric slabs in vacuum, at 0 K, with the film strained to the substrate. Indices are on the axes of each space group's standard setting. Each crystal was relaxed beforehand in r²SCAN+rVV10 in VASP. The learned potential PET-MAD ranked its faces and endings, and with D3 chose the arrangement, and but for magnetic metals and some other magnets set the film's thinning and inner displacements and each slab's far face, which DFT holds as they are. r²SCAN+rVV10 in our DFT code (PAW, 480 eV, dipole correction) relaxed up to 6 Å on each side of the interface, and the same atoms of each slab alone, for up to three pairs of endings. The values are those of the pair with the highest work of separation less the cost of its two cuts, which is the potential's less what the bare slabs gain in DFT.", "check_against_measurements": {"summary": "The works were compared with published values for 30 pairs. The 6 pairs of solid elements, whose values rest on estimated surface energies, were 0.27 J/m² off (root mean square), but the 24 of a metal on a carbide, nitride or boride, mostly measured as liquid drops and then raised by 28% (the median by which the solid metals' calculated surface energies exceed their liquids' measured surface tensions), were 1.3 J/m² too high on average, and their differences hardly beat predicting none (1.15 against 1.26 J/m²). The work functions of 41 faces, nearly all of elements, were 0.31 eV off, and 0.11 eV too low on average. Works between other compounds, and the distance, are unchecked. About a fifth of the library was added after this comparison: most of its magnets, ordered alloys and semimetals, every crystal of over 24 atoms, and those with Pr, Nd or a noble gas.", "properties": {"work of separation": {"bar": "missed, with an error in a change of 1.18 J/m², against a bar of 0.45 and 1.44 for predicting no change", "least_change_taken_as_resolved": "1.45 J/m²"}, "contact potential": {"bar": "missed, with an error in a change of 0.41 eV, against a bar of 0.30 and 0.82 for predicting no change", "least_change_taken_as_resolved": "0.45 eV"}}}, "warnings": ["Nothing tests how far the two crystals would react in time, or whether this interface could be grown. Other faces, endings or oxygen contents can give very different values."], "substrate": {"formula": "Nb2GaC", "space_group": "P6_3/mmc", "lattice_lengths_A": [3.126, 3.126, 13.54], "face": "(0001)", "cells_in_the_ending": 1, "outer_planes_before_relaxing": "Nb, C at 1.2 Å, Nb at 2.5 Å", "on_the_relaxed_bare_face": "each element's outermost atom lies at a depth of 0.0 Å for Nb, 1.1 Å for C and 4.6 Å for Ga", "bare_work_function_eV": 4.78}, "film": {"formula": "TiSi2", "space_group": "Fddd", "lattice_lengths_A": [4.777, 8.226, 8.508], "face": "(001)", "cells_in_the_ending": 1, "outer_planes_before_relaxing": "TiSi₂, TiSi₂ at 2.1 Å", "on_the_relaxed_bare_face": "each element's outermost atom lies at a depth of 0.0 Å for Ti and 0.0 Å for Si", "note": "The lattice lengths are the unstrained crystal's, and the bare levels the strained film's.", "bare_work_function_eV": 3.58}, "fit": "3 cells of TiSi₂(001) on 7 of Nb₂GaC(0001), with [310] along [5-4-10], in 59.2 Å² and 110 atoms; the film is strained by +0.5% and +0.0% in the plane and +0.2% along its normal", "values": {"work_of_separation_J_per_m2": 4.66, "shortest_distance_across_A": 2.52, "contact_potential_eV": -1.2}, "standard_errors": {}, "definitions": {"work_of_separation_J_per_m2": "The energy to part the interface into two relaxed slabs, with the film still strained.", "shortest_distance_across_A": "The shortest distance between an atom of the substrate and one of the film.", "contact_potential_eV": "The film's work function less the substrate's, on the bare faces that join."}, "search": ["the learned potential PET-MAD, with D3's dispersion, relaxed 32 placings of 2 pairs of endings, and has a work of separation of 5.07 J/m² for this one", "Nb₂GaC ends, before relaxing and in one cell of its face, in Nb, C at 1.2 Å, Nb at 2.5 Å", "TiSi₂ ends, before relaxing and in one cell of its face, in TiSi₂, TiSi₂ at 2.1 Å"], "other_endings": [], "bonding": "shortest distance across 2.52 Å (Si–Nb, the film's atom first); contacts within 1.17 times their covalent radii and 0.7 Å of both atoms' shortest: Si–Nb 23.6 per nm² at 2.52–3.15 Å, Ti–Nb 10.1 per nm² at 2.71–3.07 Å", "structure": {"cell_A": [[-1.563, 8.122, 0.0], [-6.252, -5.415, 0.0], [0.0, 0.0, 38.4]], "symbols": "Ga Nb C Nb Ga Nb C Nb Ga Nb C Nb Ga Nb C Nb Ga Nb C Nb Ga Nb C Nb Ga Nb C Nb Ga Nb C Nb Ga Nb C Nb Ga Nb C Nb Ga Nb C Nb Ga Nb C Nb Ga Nb C Nb Ga Nb C Nb Ti Si Si Ti Si Si Ti Si Si Ti Si Si Ti Si Si Ti Si Si Ti Si Si Ti Si Si Ti Si Si Ti Si Si Ti Si Si Ti Si Si Ti Si Si Ti Si Si Ti Si Si Ti Si Si Ti Si Si Ti Si Si", "substrate_atoms": 56, "positions_from_the_learned_potential_A": [[-4.69, -0.91, 7.09], [-3.13, -1.81, 9.19], [-4.69, -2.71, 10.42], [-4.69, -0.9, 11.64], [-3.13, -1.8, 13.8], [-4.7, -0.9, 15.99], [-4.71, -2.69, 17.23], [-3.11, -1.72, 18.42], [-6.25, 1.8, 7.09], [-4.69, 0.9, 9.19], [-6.26, -0.0, 10.42], [-6.25, 1.8, 11.64], [-4.69, 0.9, 13.8], [-6.26, 1.79, 15.97], [-6.26, -0.03, 17.22], [-4.69, 0.95, 18.45], [-3.12, 1.8, 7.09], [-1.57, 0.9, 9.19], [-3.13, -0.0, 10.42], [-3.13, 1.8, 11.64], [-1.56, 0.9, 13.8], [-3.12, 1.8, 15.96], [-3.13, 0.03, 17.17], [-1.49, 0.86, 18.37], [-4.69, 4.51, 7.09], [-3.13, 3.61, 9.19], [-4.69, 2.71, 10.42], [-4.69, 4.51, 11.64], [-3.13, 3.61, 13.8], [-4.7, 4.53, 15.97], [-4.69, 2.7, 17.12], [-3.16, 3.58, 18.37], [-6.25, -3.61, 7.09], [-6.25, 3.61, 9.19], [-0.0, -0.0, 10.42], [-6.25, -3.61, 11.64], [-6.25, 3.61, 13.8], [-6.23, -3.6, 15.97], [-7.79, 2.69, 17.16], [-6.2, 3.58, 18.43], [-1.56, 4.51, 7.09], [-6.25, -1.81, 9.19], [-1.57, 2.71, 10.42], [-1.57, 4.51, 11.64], [-6.25, -1.8, 13.8], [-1.56, 4.5, 15.96], [-1.54, 2.71, 17.19], [-6.27, -1.81, 18.53], [-1.56, -0.91, 7.09], [-1.57, 6.32, 9.19], [-3.13, 5.41, 10.42], [-1.57, -0.9, 11.64], [-1.56, 6.32, 13.8], [-1.56, -0.91, 15.94], [-3.15, 5.4, 17.16], [-1.64, 6.28, 18.4], [-0.46, -0.03, 31.31], [-0.88, 2.74, 31.29], [-4.72, -3.71, 31.29], [-2.02, 1.78, 29.21], [-6.21, -1.81, 29.18], [-5.65, -4.56, 29.18], [-5.93, -3.19, 27.08], [-4.85, 4.03, 27.08], [-2.32, 3.13, 27.08], [-5.93, 3.13, 24.99], [-0.76, 1.32, 24.99], [-4.85, -2.32, 24.99], [-0.49, -0.02, 22.83], [-1.01, 2.65, 22.95], [-4.71, -3.65, 22.88], [-3.66, -2.87, 20.79], [-6.22, -1.86, 21.05], [-5.97, -4.45, 20.6], [-3.58, 3.58, 31.31], [-2.45, -1.77, 31.29], [-1.59, 5.32, 31.29], [-3.58, -2.73, 29.21], [-1.52, -0.91, 29.18], [-2.52, 4.46, 29.18], [-2.8, 5.84, 27.08], [-6.41, -0.48, 27.08], [-3.88, -1.38, 27.08], [-1.25, 4.05, 25.0], [-3.88, 4.94, 24.94], [-1.73, 6.74, 24.97], [-3.57, 3.59, 22.77], [-2.46, -1.85, 22.81], [-1.51, 5.43, 22.87], [-6.61, 0.94, 20.79], [-1.51, -0.88, 20.53], [-2.21, 4.6, 20.53], [-5.15, -0.93, 31.31], [-5.57, 1.84, 31.29], [-3.16, 0.81, 31.29], [-6.71, 0.88, 29.21], [-4.65, 2.7, 29.18], [-4.09, -0.05, 29.18], [-4.37, 1.33, 27.08], [-1.72, 0.42, 27.08], [-7.01, 2.23, 27.08], [-2.81, -0.48, 24.96], [-5.46, 0.46, 25.0], [-3.28, 2.23, 24.95], [-5.1, -0.91, 22.95], [-5.61, 1.78, 22.88], [-3.13, 0.86, 22.83], [-2.16, 1.94, 20.78], [-4.69, 2.69, 20.56], [-4.19, -0.32, 20.61]], "relaxed_positions_A": [[-4.69, -0.91, 7.09], [-3.13, -1.81, 9.19], [-4.69, -2.71, 10.42], [-4.69, -0.9, 11.64], [-3.13, -1.8, 13.8], [-4.71, -0.91, 15.98], [-4.7, -2.69, 17.22], [-3.13, -1.72, 18.42], [-6.25, 1.8, 7.09], [-4.69, 0.9, 9.19], [-6.26, -0.0, 10.42], [-6.25, 1.8, 11.64], [-4.69, 0.9, 13.8], [-6.26, 1.78, 15.98], [-6.26, -0.02, 17.23], [-4.69, 0.95, 18.45], [-3.12, 1.8, 7.09], [-1.57, 0.9, 9.19], [-3.13, -0.0, 10.42], [-3.13, 1.8, 11.64], [-1.56, 0.9, 13.8], [-3.12, 1.8, 15.96], [-3.13, 0.02, 17.18], [-1.49, 0.87, 18.36], [-4.69, 4.51, 7.09], [-3.13, 3.61, 9.19], [-4.69, 2.71, 10.42], [-4.69, 4.51, 11.64], [-3.13, 3.61, 13.8], [-4.7, 4.52, 15.97], [-4.7, 2.7, 17.12], [-3.16, 3.58, 18.4], [-6.25, -3.61, 7.09], [-6.25, 3.61, 9.19], [-0.0, -0.0, 10.42], [-6.25, -3.61, 11.64], [-6.25, 3.61, 13.8], [-6.23, -3.6, 15.97], [-7.79, 2.68, 17.16], [-6.2, 3.6, 18.43], [-1.56, 4.51, 7.09], [-6.25, -1.81, 9.19], [-1.57, 2.71, 10.42], [-1.57, 4.51, 11.64], [-6.25, -1.8, 13.8], [-1.55, 4.48, 15.97], [-1.54, 2.71, 17.2], [-6.27, -1.8, 18.54], [-1.56, -0.91, 7.09], [-1.57, 6.32, 9.19], [-3.13, 5.41, 10.42], [-1.57, -0.9, 11.64], [-1.56, 6.32, 13.8], [-1.57, -0.92, 15.93], [-3.15, 5.41, 17.17], [-1.63, 6.27, 18.4], [-0.46, -0.01, 31.37], [-0.88, 2.76, 31.35], [-4.72, -3.69, 31.34], [-2.02, 1.79, 29.27], [-6.21, -1.79, 29.24], [-5.65, -4.54, 29.24], [-5.93, -3.17, 27.14], [-4.85, 4.05, 27.14], [-2.32, 3.15, 27.14], [-5.92, 3.14, 25.04], [-0.75, 1.33, 25.03], [-4.84, -2.31, 25.04], [-0.46, -0.01, 22.87], [-1.0, 2.66, 22.97], [-4.68, -3.64, 22.94], [-3.67, -2.87, 20.81], [-6.21, -1.83, 21.06], [-5.92, -4.46, 20.63], [-3.58, 3.6, 31.37], [-2.45, -1.75, 31.35], [-1.59, 5.33, 31.34], [-3.59, -2.72, 29.27], [-1.52, -0.89, 29.24], [-2.53, 4.48, 29.24], [-2.8, 5.85, 27.14], [-6.42, -0.46, 27.14], [-3.89, -1.36, 27.14], [-1.24, 4.06, 25.05], [-3.89, 4.95, 24.99], [-1.72, 6.75, 25.02], [-3.56, 3.61, 22.79], [-2.45, -1.84, 22.82], [-1.5, 5.43, 22.91], [-6.59, 0.91, 20.82], [-1.5, -0.85, 20.57], [-2.22, 4.62, 20.56], [-5.15, -0.91, 31.37], [-5.57, 1.86, 31.35], [-3.16, 0.82, 31.34], [-6.71, 0.89, 29.27], [-4.65, 2.72, 29.24], [-4.09, -0.03, 29.24], [-4.37, 1.34, 27.14], [-1.73, 0.44, 27.14], [-7.01, 2.25, 27.14], [-2.8, -0.47, 25.0], [-5.46, 0.47, 25.04], [-3.28, 2.24, 24.99], [-5.08, -0.91, 22.98], [-5.6, 1.8, 22.9], [-3.12, 0.87, 22.84], [-2.14, 1.94, 20.78], [-4.7, 2.7, 20.61], [-4.17, -0.32, 20.63]], "largest_force_eV_per_A": 0.013}, "run_times": ["structure search with the learned potential PET-MAD and D3 (110 atoms): 158 s on 16 vCPUs (AMD EPYC).", "r²SCAN+rVV10 relaxation of a slab in our DFT code, 3 runs (54 to 110 atoms): 34 to 184 s each on 16 vCPUs (AMD EPYC, Intel Xeon).", "r²SCAN+rVV10 single point of a slab in our DFT code, 3 runs (54 to 110 atoms): 53 to 463 s each on 16 vCPUs (AMD EPYC, Intel Xeon)."]}